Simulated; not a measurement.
{"formula": "Ba5CaAu4", "space_group": "C2/m", "property": "Mössbauer parameters", "of": {"nucleus": "197Au"}, "method": {"name": "r²SCAN", "program": "dft", "known_error": "Those of linear gold(I) were 11 to 38% too small, and those of square-planar gold(III) up to 1.9 mm/s off, most of all where the measured one is near zero."}, "notes": ["Spin–orbit coupling is left out, which can move the gradients at and beside Au. In our tests it moved some heavy elements' by next to nothing, and Bi's in Bi₂Se₃ by over half.", "The line was fitted to shifts from −1.47 to +2.45 mm/s, so one outside that range may be further off."], "structure": {"cell": {"a": 20.142, "b": 4.647, "c": 9.174, "beta": 103.82}, "sites": [["Ba", "2a", 0, 0, 0], ["Ba", "4i", 0.3332, 0, 0.6548], ["Ba", "4i", 0.339, 0, 0.1765], ["Ca", "2c", 0, 0, 0.5], ["Au", "4i", 0.1609, 0, 0.585], ["Au", "4i", 0.4982, 0, 0.7314]], "relaxed_in": "r²SCAN", "starting_structure": "a calculated one from the Alexandria database"}, "values": {"sites": {"Au1": {"isomer_shift_mm_per_s": null, "quadrupole_splitting_mm_per_s": -1.31, "Vzz_1e21_V_per_m2": -12.3, "asymmetry": 0.26, "Vzz_axis": "along its bonds to Ba and Ca"}, "Au2": {"isomer_shift_mm_per_s": null, "quadrupole_splitting_mm_per_s": 1.25, "Vzz_1e21_V_per_m2": 11.7, "asymmetry": 0.18, "Vzz_axis": "towards a neighbouring Ba"}}}, "ground_state": {"method": "r²SCAN", "program": "dft", "energy_above_hull_meV_per_atom": 57, "magnetic_order": "none"}, "notes_on_the_results": {"notes": ["The parameters are for atoms at rest. Velocities are for the γ ray of 77.3 keV. The splitting has the sign of eQVzz, for the ground level's tabulated quadrupole moment Q of +547 mb (Stone, IAEA, INDC(NDS)-0833, 2021). A site's number counts its element's sites in the structure's order.", "At Au1 the isomer shift comes out as +8.78 mm/s.", "At Au2 the isomer shift comes out as +8.45 mm/s.", "By Löwdin's projections in the DFT code, Au1's d orbitals hold 9.70 electrons, and dxy + dx²−y² − (dxz + dyz)/2 − dz² is −0.02, with z along the axis of Vzz; Au2's d orbitals hold 9.72 electrons, and dxy + dx²−y² − (dxz + dyz)/2 − dz² is +0.02, with z along the axis of Vzz. These counts move charge from anions to cations, so they compare only between sites with like neighbours, and to about 0.03 electron. A positive imbalance makes Vzz more positive, but uneven p orbitals, which aren't counted, often outweigh it.", "The isomer shift is against a source in Pt, from the density at the nucleus by a straight line that is fitted to the measured shifts of 12 sites. It misses those by nearly a fifth of their range, so the shift isn't given as a value."]}, "run_times": {"this_property": ["r²SCAN single point with electric field gradients (10 atoms, 972 k-points): 47 s on 16 vCPUs (Intel Xeon).", "r²SCAN single point with electric field gradients on a coarser k-mesh as a check (10 atoms, 525 k-points): 4.8 min on 4 vCPUs (Intel Xeon).", "r²SCAN single point (10 atoms, 240 k-points): 15 s on 16 vCPUs (AMD EPYC).", "Together these used 36 vCPU-minutes."]}}